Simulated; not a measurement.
{"property": "how strain changes a hop's barrier", "host": "bixbyite In2O3", "formula": "In2O3", "defect": "an interstitial Be", "symbol": "Be_i", "method": "Plane-wave PAW DFT, in a supercell of 160 sites with one k-point away from Γ, Gaussian smearing of 0.01 eV and no symmetry, at 0 K and without vibrations, dispersion or spin–orbit coupling. The starts are the lowest form and the highest saddle of the lowest path for long-range travel that a search with elastic bands had found in r²SCAN, without strain and with an older build. r²SCAN relaxed the atoms to 0.005 eV/Å without strain, and to 0.01 at each strain of the series. The saddle, to twice those forces, came from a minimum-mode search that tested its curvature and order once but not its ends, and was mostly followed by relaxations across that mode and our own Newton steps along it. HSE06 and PBEsol each moved the atoms again, without strain. Each method has its own lattice and elastic constants, and its cutoff's middle is 570 eV in r²SCAN, 510 eV in HSE06 and 510 eV in PBEsol. Each relaxed cell was searched for lower electronic states. A strained one starts from the unstrained structure and magnetic order, so another form may come lower under strain. Dipoles come from the stress less the perfect supercell's, averaged over the defect's own symmetry. Charged formation energies have Kumagai and Oba's correction, with r²SCAN's static permittivity and its slope in the strain. Their dipoles take the band edge's own slope, in place of the program's estimated offset. A barrier is a plain difference of energies.", "known_error": "This kind missed its check against measurements. The main methods missed five measured migration volumes, all small, by 93% of their mean size on average. Only one was in a host with a gap, germanium, where r²SCAN has the right sign but over twice the size. No saddle's anisotropy was checked. A migration volume can depend on the supercell's size, mostly in oxides and Ge. In r²SCAN a larger supercell changed 13 of 77 migration volumes by over 10% and 0.5 Å³, with a median of 19% among those. Ten of them were among the 32 in oxides, and two among the five in Ge.", "definitions": "Strain and stress are positive in tension. The conventional cell's a lies along x and its b in the plane of x and y, and tensors are listed as xx, yy, zz, yz, xz and xy. The elastic dipole is minus the formation energy's slope in the strain, with the atoms' chemical potentials fixed. The relaxation volume is that energy's slope in the pressure, where 1 Å³ is 6.24 meV/GPa. It's the crystal's change of volume at a fixed number of sites. An atom's listed neighbours are only its nearest, and may leave out bonds that are over about a tenth longer. A charged defect's values depend on where its electrons go, and have the Fermi level tied to the valence band's top unless they name the conduction band. Where a strain splits either edge, dipoles and slopes take its mean. The barrier is the saddle's energy over the lowest form's, which needn't lie beside it, and leaves out the defect's formation. The migration dipole is the saddle's less the mean over the lowest form's orientations, and a positive migration volume means that pressure raises the barrier. Under biaxial strain the crystal is a film on the named plane with a free face, and under uniaxial stress a bar along the named direction with free sides, both by linear elasticity. Slopes are for the printed orientation under each equivalent plane or direction. The series takes at each sign the one that lowers the energy most, as if the defect could turn, and does so for the form and the saddle separately, so it gives the easiest copy of this hop, which needn't be enough for long-range travel. The barrier's slopes hold only while a strain splits the lowest form's orientations by less than kT.", "notes": ["Another form lay within 0.15 eV of the lowest, and could fall below it under strain.", "This charge needn't be the stable one at a given Fermi level."], "host_crystal": {"space_group": "Ia-3", "a_b_c_Å": {"r²SCAN": [10.157, 10.157, 10.157], "HSE06": [10.139, 10.139, 10.139], "PBEsol": [10.161, 10.161, 10.161]}, "volume_per_atom_Å3": {"r²SCAN": 13.1, "HSE06": 13.03, "PBEsol": 13.11}, "bulk_modulus_GPa": {"r²SCAN": 169, "HSE06": 171, "PBEsol": 159}, "elastic_constants_in_r²SCAN_GPa": {"C11": 254, "C12": 127, "C44": 65}, "band_gap_eV": {"r²SCAN": 1.67, "HSE06": 2.64, "PBEsol": 1.04}, "gap_under_pressure_meV_per_GPa": {"r²SCAN": 33.7, "HSE06": 37.1, "PBEsol": 33.1}}, "lowest_form": {"charge": 2, "net_spin_μB": 0, "structure_in_r²SCAN": {"point_group_within_0.1_Å": "2", "in_words": "One Be lies between the sites, with 4 O at 1.62 to 1.68 Å. The host's other largest moves are O by 0.64 Å and O by 0.64 Å.", "nearest_atoms_Å": ["Be 0.00 0.00 0.00", "O -0.89 -0.90 1.01", "O 0.89 -0.90 -1.01", "O 1.04 0.95 0.91", "O -1.04 0.95 -0.91"]}, "Bader_charges_and_volumes_in_r²SCAN": "Be +1.75 e and 1.3 Å³; the perfect host's In +1.96 e and 12.3 Å³; the perfect host's O -1.30 e and 13.6 Å³", "elastic_dipole_eV": {"r²SCAN": [14.1, 11.1, 11.6, 0.0, -1.9, 0.0], "HSE06": [14.0, 11.0, 11.6, 0.0, -1.7, 0.0], "PBEsol": [13.4, 10.8, 11.3, 0.0, -1.8, 0.0]}, "relaxation_volume_Å3": {"r²SCAN": 11.6, "HSE06": 11.5, "PBEsol": 11.9}, "relaxation_volume_with_the_Fermi_level_at_the_conduction_band_Å3": {"r²SCAN": 22.4, "HSE06": 23.3, "PBEsol": 22.5}}, "saddle": {"charge": 2, "net_spin_μB": 0, "structure_in_r²SCAN": {"point_group_within_0.1_Å": "1", "in_words": "One Be lies between the sites, with 3 O at 1.61 to 1.74 Å and 1 In at 2.34 Å. One In has 3 O at 2.06 to 2.07 Å, 1 O at 2.23 Å, 1 Be at 2.34 Å and 2 O at 2.42 to 2.43 Å, and lies 0.67 Å from a site of In, which in the perfect crystal has 6 neighbours at a mean 2.18 Å. The host's other largest moves are O by 0.68 Å and O by 0.36 Å.", "nearest_atoms_Å": ["In -0.85 -0.56 -0.57", "Be 0.85 0.56 0.57", "O 0.95 1.03 -0.97", "O 0.92 -1.00 1.02", "O -0.77 1.05 0.97", "O -1.88 -1.70 0.80", "O -1.93 0.80 -1.66", "O 0.52 -1.62 -1.72", "O 2.87 0.81 1.08"]}, "Bader_charges_and_volumes_in_r²SCAN": "Be +1.75 e and 1.6 Å³; In +1.90 e and 12.4 Å³", "elastic_dipole_eV": {"r²SCAN": [2.0, 7.9, 9.9, 0.5, 2.4, 6.1], "HSE06": [2.6, 8.1, 10.4, 0.3, 2.5, 6.3], "PBEsol": [2.1, 7.5, 9.4, 0.6, 2.3, 5.7]}, "relaxation_volume_Å3": {"r²SCAN": 6.2, "HSE06": 6.6, "PBEsol": 6.3}, "relaxation_volume_with_the_Fermi_level_at_the_conduction_band_Å3": {"r²SCAN": 17.0, "HSE06": 18.4, "PBEsol": 17.0}}, "hop": {"largest_moves_between_its_ends": "Be by (-1.7, 0.8, 0.4) Å", "barrier_eV": {"r²SCAN": 1.66, "HSE06": 1.78, "PBEsol": 1.53}, "migration_dipole_eV": {"r²SCAN": [-10.3, -4.4, -2.4, 0.5, 2.4, 6.1], "HSE06": [-9.7, -4.2, -1.9, 0.3, 2.5, 6.3], "PBEsol": [-9.8, -4.4, -2.5, 0.6, 2.3, 5.7]}, "migration_volume_Å3": {"r²SCAN": -5.4, "HSE06": -4.9, "PBEsol": -5.6}, "slopes_of_the_barrier": {"meV_per_%_of_biaxial_strain": {"(0 0 1)": {"r²SCAN": 124, "HSE06": 120, "PBEsol": 117}, "(0 1 0)": {"r²SCAN": 83, "HSE06": 75, "PBEsol": 79}, "(1 0 0)": {"r²SCAN": -35, "HSE06": -33, "PBEsol": -29}}, "meV_per_%_of_strain_under_uniaxial_stress": {"[1 1 0]": {"r²SCAN": -38, "HSE06": -43, "PBEsol": -37}, "[1 -1 0]": {"r²SCAN": 122, "HSE06": 124, "PBEsol": 115}, "[1 0 -1]": {"r²SCAN": 60, "HSE06": 58, "PBEsol": 57}, "[1 0 1]": {"r²SCAN": -4, "HSE06": -8, "PBEsol": -4}, "[0 1 -1]": {"r²SCAN": -6, "HSE06": -7, "PBEsol": -2}, "[0 1 1]": {"r²SCAN": -18, "HSE06": -15, "PBEsol": -17}}}, "classical_rates_with_an_assumed_prefactor_of_1e13_per_s": {"at_400_°C": {"log10_of_hops_per_s": {"r²SCAN": 0.6, "HSE06": -0.3, "PBEsol": 1.5}, "factor_at_1_GPa_of_pressure": {"r²SCAN": 1.8, "HSE06": 1.7, "PBEsol": 1.8}, "range_of_the_methods_in_decades": 1.9}}}, "agreement_of_the_methods": "Each of the defect's volumes and slopes has 3 methods. Of the 12 that aren't close to zero, they agree on every sign, and their range is a median 8% of the largest size.", "series_in_r²SCAN": {"hydrostatic_pressure": {"volume_change_%": [-1.5, 0.0, 1.5], "pressure_GPa": [2.63, 0.0, -2.44], "lowest_form": {"mean_distance_from_Be_to_its_4_nearest_O_Å": [1.649, 1.651, 1.653]}, "saddle": {"mean_distance_from_Be_to_its_3_nearest_O_Å": [1.662, 1.659, 1.655]}, "barrier_eV": [1.567, 1.658, 1.738]}, "biaxial_strain_on_(0 0 1)_unless_another_is_named": {"strain_%": [-2.0, -1.0, 0.0, 1.0, 2.0], "stress_GPa": [-5.35, -2.6, 0.0, 2.47, 4.81], "volume_change_per_unit_strain": 1.0, "lowest_form": {"plane": ["(1 0 0)", "(1 0 0)", null, "(0 1 0)", "(0 1 0)"], "mean_distance_from_Be_to_its_4_nearest_O_Å": [1.646, 1.649, 1.651, 1.651, 1.652]}, "saddle": {"plane": ["(0 0 1)", "(0 0 1)", null, "(1 0 0)", "(1 0 0)"], "mean_distance_from_Be_to_its_3_nearest_O_Å": [1.649, 1.654, 1.659, 1.649, 1.638]}, "barrier_eV": [1.454, 1.563, 1.658, 1.641, 1.611]}, "uniaxial_stress_along_[1 1 0]_unless_another_is_named": {"strain_%": [-1.0, 0.0, 1.0], "stress_GPa": [-1.76, 0.0, 1.7], "volume_change_per_unit_strain": 0.34, "lowest_form": {"direction": ["[1 0 1]", null, "[1 0 -1]"], "mean_distance_from_Be_to_its_4_nearest_O_Å": [1.652, 1.651, 1.652]}, "saddle": {"direction": ["[1 -1 0]", null, "[1 1 0]"], "mean_distance_from_Be_to_its_3_nearest_O_Å": [1.652, 1.659, 1.655]}, "barrier_eV": [1.553, 1.658, 1.649]}}, "run_times": ["r²SCAN relaxation and search for lower states of the perfect supercell, in the DFT code (160 atoms): 91 s on 16 vCPUs (AMD EPYC).", "r²SCAN relaxation and search for lower states, in the DFT code (161 atoms): 111 s on 16 vCPUs (AMD EPYC).", "r²SCAN relaxations and searches for lower states under strain of the perfect supercell, in the DFT code, 8 runs (160 atoms): 141 to 301 s each on 16 vCPUs (AMD EPYC).", "r²SCAN relaxations and searches for lower states under strain, in the DFT code (161 atoms): 1,300 s on 16 vCPUs (Intel Xeon).", "r²SCAN saddle search and search for lower states, in the DFT code (161 atoms): 997 s on 16 vCPUs (Intel Xeon).", "r²SCAN saddle searches and searches for lower states under strain, in the DFT code (161 atoms): 922 s on 16 vCPUs (AMD EPYC).", "HSE06 relaxation and search for lower states of the perfect supercell, in the DFT code (160 atoms): 33 s on one H200.", "HSE06 relaxation and search for lower states, in the DFT code (161 atoms): 49 s on one H100.", "HSE06 saddle search and search for lower states, in the DFT code (161 atoms): 45 s on one H100.", "PBEsol relaxation and search for lower states of the perfect supercell, in the DFT code (160 atoms): 94 s on 8 vCPUs (AMD EPYC).", "PBEsol relaxation and search for lower states, in the DFT code (161 atoms): 342 s on 8 vCPUs (Intel Xeon).", "PBEsol saddle search and search for lower states, in the DFT code (161 atoms): 609 s on 8 vCPUs (Intel Xeon)."]}